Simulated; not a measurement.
{"property": "hyperfine couplings of a paramagnetic defect, as ESR and ENDOR would see them", "host": "SiGe, ordered as zinc blende (the real alloy is random)", "formula": "SiGe", "defect": "P on a site of Ge next to a vacancy of Si", "symbol": "P_Ge–v_Si", "charge": -1, "spin_S": "1", "method": "Every coupling is calculated by DFT, and not measured, in the plane-wave PAW program VASP 6.6.1 (a patched build), with the tensors as in Szász, Hornos, Marsman and Gali (Phys. Rev. B 88, 075202). Each is under its method's name: the screened hybrid HSE06; DD-PBE0, an unscreened hybrid with a share of 1/ε∞ = 0.081 of exact exchange (with ε∞ from HSE06 in our DFT code); the meta-GGA r²SCAN; or the GGA PBEsol. With less exact exchange a trapped carrier tends to spread further. The cell has 216 sites, on r²SCAN's lattice from our DFT code, with the Γ point alone, a cutoff of 280 eV and the PAW files Ge_GW, P_GW and Si_GW. The starting structure and the spin came from an earlier search over sites, shapes and spins, in r²SCAN and HSE06 in our DFT code. HSE06 relaxed it at that spin, aiming at forces under 0.05 eV/Å. Each method was then made self-consistent at that one structure and spin, from HSE06's orbitals. To show the one k-point's error, which is probably smaller in the hybrids, PBEsol was also run on a 2×2×2 Monkhorst–Pack mesh. It leaves out the frozen core's polarisation at Ge, P and Si. No quadrupole coupling is given for Ge, as the field gradient there depends too much on the PAW file or on spin–orbit coupling. No zero-field splitting is given, since this method can't give one for spins on heavier atoms or on separate anions. The calculation is scalar-relativistic, with no spin–orbit coupling, and so has no g shift and no orbital term. It has no vibrations either. Nuclear spins, moments and abundances are from EasySpin's table, after Stone (IAEA INDC(NDS)-0658 and 0650).", "lab_check": "For nuclei other than transition-metal guests' own, the method passed its check against 73 measured couplings of 45 centres: HSE06's median error in a coupling's size was 7%, with 65 within 30%. DD-PBE0's was 7%, r²SCAN's 10% and PBEsol's 19%. HSE06's median error in 16 measured quadrupole couplings' sizes was 8%, and 58 of 71 centres had the point group of their source's model. Signs weren't checked, and many of the measured values were read from abstracts or from others' tables. Another 8 measured centres have no finished calculation.", "known_error": "In tests in HSE06 on a few centres, the largest coupling of the atom with the most spin changed by up to 7% in a cell twice as large (5 centres, in SiC, AlN, Si₃N₄ and HfO₂), by up to 3% with a higher cutoff and finer grids (9 centres), and by under 1% when relaxed further (10). In the first two of those tests, weaker couplings changed by up to 11% and 6%. All of those were at the Γ point. For five more centres in smaller cells of InGaZnO₄, In₂O₃ and ZnO, three of them at a mean-value point, the higher cutoff and finer grids changed none by over 4%. In narrower gaps the spin reaches further, and the errors are larger: for Se⁺ in Si, in PBEsol, 512 sites on a mesh changed the nearest Si's coupling by about 20%, and a weaker one by over a factor of two. Each PAW file was tested on a few small radicals or free ions, against all-electron X2C in PySCF in the same functional, with the coupling's operator by our own code. Each isotope below has VASP's error in a for the worst test with s-like spin, and for the worst with pure p or d spin, whose a comes from polarisation alone, where there was such a test. Those errors are percentages of the all-electron HSE06 value, and a positive one lies on the side away from zero. With p or d spin, much of r²SCAN's and PBEsol's difference from HSE06 in a is this error in the core's treatment, so b and the atoms' spins compare the functionals more fairly. The field gradients weren't tested in that way. Quadrupole couplings of B, Zn, Ga, Ge and In may be somewhat off. Searching 61 defects again, with three times the random moves, found a lower state at 7 of their 183 stable charges (4%).", "definitions": "Couplings are for H = S·A·I, with the state's whole spin S, and include the sign of the isotope's magnetic moment. The isotropic part a is the contact term. The axial part b is half of the dipolar principal value of largest size, so an axial tensor has a + 2b along its axis and a − b across it. At g = 2, 28.0 MHz splits a line by 1 mT. Vzz is the electric field gradient's principal value of largest size, and η is |Vxx − Vyy|/|Vzz|. In the methods other than HSE06, b and Vzz are from the principal values whose axes lie nearest to HSE06's. An atom's spin is the net spin, in electrons, of all the space that is nearer to it than to any other atom, so a vacancy's is shared among its neighbours. The parts by angular momentum are those within its PAW sphere, which misses much of a diffuse orbital and can take in some of a neighbour's. Places are in Å from the defect's middle. They and the axes are in the Cartesian frame of the primitive cell below. A small v is a vacancy.", "notes": ["Another state, with S = 0, was relaxed too, and in HSE06 lies 0.09 eV above this one, which is too close to tell which is the ground state.", "In PBEsol on the mesh a level is partly filled, or a filled one lies above an empty one, so there the state isn't a gapped ground state at this spin."], "structure_in_HSE06": {"in_words": "One P lies on a 4-fold site of Ge, with 3 Si at 2.30 Å. A 4-fold site of Si is empty, 2.37 Å from the P.", "atoms_as_element_x_y_z_spin": ["P 0.68 -0.68 0.68 0.01", "Ge 0.49 1.94 -1.95 0.31", "Ge -1.94 -0.49 -1.95 0.31", "Ge -1.95 1.95 0.49 0.31", "Si 2.05 -2.05 -0.57 0.00", "Si 2.05 0.57 2.05 0.00", "Si -0.56 -2.05 2.05 0.00"]}, "spin_on_all_atoms_by_element": {"HSE06": {"Ge": 1.31, "P": 0.01, "Si": 0.67}, "DD-PBE0": {"Ge": 1.25, "P": 0.01, "Si": 0.74}, "r²SCAN": {"Ge": 1.29, "P": 0.01, "Si": 0.7}, "PBEsol": {"Ge": 1.18, "P": 0.01, "Si": 0.8}, "PBEsol on the mesh": {"Ge": 1.22, "P": 0.02, "Si": 0.76}}, "isotopes": {"³¹P": {"I": "1/2", "γ/2π_MHz/T": 17.251, "natural_abundance_percent": 100.0, "tests_on_radicals": {"with s-like spin": {"all_electron_a_in_HSE06_MHz": 1159, "VASP's_error_percent": {"HSE06": 2, "r²SCAN": -4, "PBEsol": 3}}, "with pure p spin": {"all_electron_a_in_HSE06_MHz": 131, "VASP's_error_percent": {"HSE06": 14, "r²SCAN": -21, "PBEsol": 31}}, "VASP's_error_in_b_in_HSE06_percent": -1}}, "⁷³Ge": {"I": "9/2", "γ/2π_MHz/T": -1.49, "Q_barn": -0.19, "natural_abundance_percent": 7.73, "tests_on_radicals": {"with s-like spin": {"all_electron_a_in_HSE06_MHz": -209, "VASP's_error_percent": {"HSE06": 1, "r²SCAN": -2, "PBEsol": 1}}, "with pure p spin": {"all_electron_a_in_HSE06_MHz": -60.2, "VASP's_error_percent": {"HSE06": -3, "r²SCAN": -14, "PBEsol": 0}}, "VASP's_error_in_b_in_HSE06_percent": 1}}, "²⁹Si": {"I": "1/2", "γ/2π_MHz/T": -8.465, "natural_abundance_percent": 4.6832, "tests_on_radicals": {"with s-like spin": {"all_electron_a_in_HSE06_MHz": -416, "VASP's_error_percent": {"HSE06": 1, "r²SCAN": -5, "PBEsol": 2}}, "with pure p spin": {"all_electron_a_in_HSE06_MHz": -145, "VASP's_error_percent": {"HSE06": 3, "r²SCAN": -15, "PBEsol": 8}}, "VASP's_error_in_b_in_HSE06_percent": -1}}}, "about_the_shells": "No symmetry was imposed on the runs. The approximate point group has those of the crystal's operations that keep the nearby atoms within 0.07 Å (0.2 Å in a flexible network, if its bonds match), and the main spins and their couplings within 15%, in HSE06 or on a mesh if one was run. Spins and tensors are averaged over it, since the supercell and its k-point often have less symmetry than the defect. Where they split like nuclei by more than that, the group found is too low. A shell is the nuclei of one element that lie about as far from the defect's middle and whose principal values match within about 5% of the largest, by symmetry or by chance. Its values are their mean, and its place, neighbours and axis are those of one of them. Only the defect's own atoms, those with the most spin and the most strongly coupled are given, and none that lies nearly as close to the defect's image in the next cell. The values are for one frozen structure, whose spin can be gathered on fewer atoms than ESR finds. A real centre that hops or tunnels between like distortions shows their average, and one on another of the host's sites may differ.", "approximate_point_group": "C3v", "shells": [{"nucleus": "³¹P", "count": 1, "role": "the defect's own", "place_Å": "0.68 -0.68 0.69", "from_the_nearest_atom_with_the_most_spin_Å": 3.72, "neighbours": "3 Si at 2.30 Å", "spin_on_each_atom": {"HSE06": 0.014, "DD-PBE0": 0.014, "r²SCAN": 0.014, "PBEsol": 0.014, "PBEsol on the mesh": 0.019}, "spin_in_its_sphere_in_HSE06": {"s": -0.001, "p": 0.001, "d": 0.002}, "isotropic_a_MHz": {"HSE06": -10.7, "DD-PBE0": -7.53, "r²SCAN": -0.1, "PBEsol": -7.13, "PBEsol on the mesh": -5.3}, "axial_b_MHz": {"HSE06": 0.02, "DD-PBE0": -0.2, "r²SCAN": -0.01, "PBEsol": -0.46, "PBEsol on the mesh": 0.74}, "principal_values_in_HSE06_MHz": [-10.8, -10.8, -10.7]}, {"nucleus": "⁷³Ge", "count": 3, "role": "the one with the most spin in HSE06", "place_Å": "0.49 1.94 -1.95", "neighbours": "3 Si at 2.41 to 2.43 Å", "spin_on_each_atom": {"HSE06": 0.312, "DD-PBE0": 0.273, "r²SCAN": 0.29, "PBEsol": 0.231, "PBEsol on the mesh": 0.251}, "spin_in_its_sphere_in_HSE06": {"s": 0.064, "p": 0.126, "d": 0.002}, "isotropic_a_MHz": {"HSE06": -116, "DD-PBE0": -102, "r²SCAN": -108, "PBEsol": -89.1, "PBEsol on the mesh": -89.1}, "axial_b_MHz": {"HSE06": -6.65, "DD-PBE0": -5.7, "r²SCAN": -6.31, "PBEsol": -4.57, "PBEsol on the mesh": -5.08}, "principal_values_in_HSE06_MHz": [-129, -109, -109], "axis_of_b_in_HSE06": "0.59 0.57 -0.57"}, {"nucleus": "²⁹Si", "count": 6, "place_Å": "2.01 0.71 -3.39", "from_the_nearest_atom_with_the_most_spin_Å": 2.43, "neighbours": "4 Ge at 2.40 to 2.43 Å", "spin_on_each_atom": {"HSE06": 0.061, "DD-PBE0": 0.061, "r²SCAN": 0.06, "PBEsol": 0.057, "PBEsol on the mesh": 0.058}, "spin_in_its_sphere_in_HSE06": {"s": 0.004, "p": 0.018, "d": 0.003}, "isotropic_a_MHz": {"HSE06": -16.8, "DD-PBE0": -15.2, "r²SCAN": -18.5, "PBEsol": -13.5, "PBEsol on the mesh": -19.3}, "axial_b_MHz": {"HSE06": -3.21, "DD-PBE0": -3.11, "r²SCAN": -3.16, "PBEsol": -2.87, "PBEsol on the mesh": -2.66}, "principal_values_in_HSE06_MHz": [-23.2, -14.0, -13.0], "axis_of_b_in_HSE06": "0.61 -0.53 -0.59"}, {"nucleus": "²⁹Si", "count": 6, "place_Å": "4.84 0.69 -6.21", "from_the_nearest_atom_with_the_most_spin_Å": 6.23, "neighbours": "4 Ge at 2.40 to 2.41 Å", "spin_on_each_atom": {"HSE06": 0.018, "DD-PBE0": 0.018, "r²SCAN": 0.019, "PBEsol": 0.018, "PBEsol on the mesh": 0.019}, "spin_in_its_sphere_in_HSE06": {"s": 0.001, "p": 0.007}, "isotropic_a_MHz": {"HSE06": -5.18, "DD-PBE0": -5.17, "r²SCAN": -6.59, "PBEsol": -5.42, "PBEsol on the mesh": -8.27}, "axial_b_MHz": {"HSE06": -1.13, "DD-PBE0": -1.17, "r²SCAN": -1.18, "PBEsol": -1.08, "PBEsol on the mesh": -0.93}, "principal_values_in_HSE06_MHz": [-7.44, -4.12, -3.98], "axis_of_b_in_HSE06": "-0.64 0.41 0.64"}, {"nucleus": "⁷³Ge", "count": 6, "place_Å": "3.44 4.81 -2.06", "from_the_nearest_atom_with_the_most_spin_Å": 4.12, "neighbours": "4 Si at 2.40 to 2.42 Å", "spin_on_each_atom": {"HSE06": 0.032, "DD-PBE0": 0.031, "r²SCAN": 0.031, "PBEsol": 0.029, "PBEsol on the mesh": 0.032}, "spin_in_its_sphere_in_HSE06": {"s": 0.003, "p": 0.017, "d": 0.001}, "isotropic_a_MHz": {"HSE06": -4.96, "DD-PBE0": -4.33, "r²SCAN": -5.15, "PBEsol": -3.59, "PBEsol on the mesh": -5.61}, "axial_b_MHz": {"HSE06": -0.94, "DD-PBE0": -0.9, "r²SCAN": -0.94, "PBEsol": -0.81, "PBEsol on the mesh": -0.82}, "principal_values_in_HSE06_MHz": [-6.83, -4.08, -3.96], "axis_of_b_in_HSE06": "0.60 0.59 -0.53"}, {"nucleus": "²⁹Si", "count": 3, "place_Å": "-6.23 6.23 -0.69", "from_the_nearest_atom_with_the_most_spin_Å": 6.17, "neighbours": "4 Ge at 2.40 Å", "spin_on_each_atom": {"HSE06": 0.011, "DD-PBE0": 0.012, "r²SCAN": 0.012, "PBEsol": 0.012, "PBEsol on the mesh": 0.012}, "spin_in_its_sphere_in_HSE06": {"s": 0.001, "p": 0.004}, "isotropic_a_MHz": {"HSE06": -4.53, "DD-PBE0": -4.85, "r²SCAN": -5.21, "PBEsol": -5.11, "PBEsol on the mesh": -4.69}, "axial_b_MHz": {"HSE06": -0.67, "DD-PBE0": -0.67, "r²SCAN": -0.67, "PBEsol": -0.59, "PBEsol on the mesh": -0.67}, "principal_values_in_HSE06_MHz": [-5.86, -3.96, -3.76], "axis_of_b_in_HSE06": "-0.60 0.60 -0.54"}, {"nucleus": "⁷³Ge", "count": 3, "place_Å": "0.69 4.83 -4.83", "from_the_nearest_atom_with_the_most_spin_Å": 4.09, "neighbours": "4 Si at 2.40 to 2.41 Å", "spin_on_each_atom": {"HSE06": 0.025, "DD-PBE0": 0.026, "r²SCAN": 0.026, "PBEsol": 0.025, "PBEsol on the mesh": 0.025}, "spin_in_its_sphere_in_HSE06": {"s": 0.002, "p": 0.013, "d": 0.001}, "isotropic_a_MHz": {"HSE06": -4.09, "DD-PBE0": -3.95, "r²SCAN": -4.37, "PBEsol": -3.87, "PBEsol on the mesh": -4.03}, "axial_b_MHz": {"HSE06": -0.75, "DD-PBE0": -0.76, "r²SCAN": -0.78, "PBEsol": -0.71, "PBEsol on the mesh": -0.71}, "principal_values_in_HSE06_MHz": [-5.6, -3.39, -3.28], "axis_of_b_in_HSE06": "0.61 0.56 -0.56"}, {"nucleus": "²⁹Si", "count": 3, "place_Å": "-3.43 3.43 -0.68", "from_the_nearest_atom_with_the_most_spin_Å": 2.41, "neighbours": "4 Ge at 2.40 to 2.41 Å", "spin_on_each_atom": {"HSE06": 0.028, "DD-PBE0": 0.03, "r²SCAN": 0.026, "PBEsol": 0.03, "PBEsol on the mesh": 0.029}, "spin_in_its_sphere_in_HSE06": {"s": 0.001, "p": 0.005, "d": 0.002}, "isotropic_a_MHz": {"HSE06": -2.65, "DD-PBE0": -3.76, "r²SCAN": -3.29, "PBEsol": -4.0, "PBEsol on the mesh": -4.36}, "axial_b_MHz": {"HSE06": -1.1, "DD-PBE0": -1.06, "r²SCAN": -0.97, "PBEsol": -0.94, "PBEsol on the mesh": -1.01}, "principal_values_in_HSE06_MHz": [-4.85, -2.01, -1.1], "axis_of_b_in_HSE06": "-0.65 0.65 -0.39"}], "agreement_between_methods": {"about": "Each is against HSE06. The overlap is 1 − Σ|s − s′|/Σ(|s| + |s′|) over all atoms, and is 1 where their spins are the same. The counts and the mean are over the shells above that have a principal value of 5 MHz or more in HSE06, and the mean is of the changes' sizes, in the principal value whose axis lies nearest to that of HSE06's largest.", "DD-PBE0": {"overlap_of_the_atoms'_spins": 0.94, "shells_with_the_same_sign_of_a": "7 of 7", "same_strongest_shell": true, "mean_change_in_the_largest_principal_value_percent": 10}, "r²SCAN": {"overlap_of_the_atoms'_spins": 0.96, "shells_with_the_same_sign_of_a": "7 of 7", "same_strongest_shell": true, "mean_change_in_the_largest_principal_value_percent": 22}, "PBEsol": {"overlap_of_the_atoms'_spins": 0.86, "shells_with_the_same_sign_of_a": "7 of 7", "same_strongest_shell": true, "mean_change_in_the_largest_principal_value_percent": 17}}, "host_crystal": {"space_group": "F-43m", "primitive_cell_Å": ["2.7734 -2.7734 0.0000", "-2.7734 0.0000 -2.7734", "2.7734 2.7734 0.0000"], "supercell_matrix": [[3, 6, 3], [3, 0, 3], [3, 0, -3]], "nearest_image_Å": 16.6}, "run_times": ["a rough start in PBEsol or PBEsol+U, an HSE06 relaxation, and the couplings in HSE06 and then in the three other methods, and in PBEsol on a mesh, in VASP (215 atoms): 6,296 s on 32 vCPUs (AMD EPYC).", "a rough start in PBEsol or PBEsol+U and an HSE06 relaxation of the other state, in VASP (215 atoms): 2,855 s on 32 vCPUs (AMD EPYC)."]}